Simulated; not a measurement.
{"formula": "Y3PdCu2Al3", "space_group": "P-62m", "property": "plasma frequency and Fermi velocity", "method": {"name": "r²SCAN", "program": "The DFT code and BoltzTraP2 26.3.1", "known_error": "In our tests on 28 metals, its plasma frequencies missed the measured ones by 13% in the median and were mostly too high, most of all in the magnets Fe and FeSn, at 1.7 and 2.6 times the measured."}, "notes": ["BoltzTraP2 interpolated the bands from 252 irreducible k-points. The sums over the Fermi surface are at 300 K, without spin–orbit coupling. The plasma frequency is Drude's, unscreened. All electrons are taken to have one mean free path λ, which isn't calculated. Correlations that make electrons heavier are left out."], "values": {"plasma_frequency_eV": 4.01, "rms_fermi_velocity_1e5_m_per_s": 3.99, "resistivity_times_mean_free_path_1e-16_ohm_m2": 13.2, "lowest_plasma_frequency_eV": 3.68, "highest_plasma_frequency_eV": 4.59, "resistivity_times_mean_free_path_along_best_axis_1e-16_ohm_m2": 9.87, "resistivity_times_mean_free_path_along_worst_axis_1e-16_ohm_m2": 15.8}, "structure": {"cell": {"a": 7.02, "c": 4.097}, "sites": [["Y", "3f", 0.4179, 0, 0], ["Pd", "1a", 0, 0, 0], ["Cu", "2d", "1/3", "2/3", 0.5], ["Al", "3g", 0.7635, 0, 0.5]], "relaxed_in": "r²SCAN", "starting_structure": "a calculated one from the Open Quantum Materials Database"}, "ground_state": {"method": "r²SCAN", "program": "dft", "energy_above_hull_meV_per_atom": 21, "magnetic_order": "none"}, "notes_on_the_results": {"notes": ["The plasma frequency is 3.68 eV in the ab plane and 4.59 along c, with a root mean square of 4.01. On their own k-mesh, these sums have 0.75 states per eV and atom at the Fermi level.", "The resistivity times λ is 15.8 × 10⁻¹⁶ Ω m² in the ab plane and 9.87 along c, with a harmonic mean of 13.2."]}, "run_times": {"this_property": ["r²SCAN single point with band energies (9 atoms, 360 k-points, bands at 48 k-points): 25 s on 4 vCPUs (AMD EPYC).", "r²SCAN single point with band energies, 4 runs (9 atoms, 360 k-points): from 6 s (bands at 126 k-points) to 15 s (bands at 320 k-points) on 16 vCPUs (AMD EPYC), summing to 46 s.", "BoltzTraP2, band interpolation and Boltzmann transport, 3 runs (9 atoms, 6 bands): from 4 s (48 irreducible k-points) to 5 s (252 irreducible k-points) on 4 vCPUs (AMD EPYC), summing to 14 s.", "Together these used 15 vCPU-minutes."]}}